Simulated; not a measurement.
{"material": "amorphous Ta₀.₈Y₀.₂O₁.₄N₀.₆ on GaN", "family": "amorphous insulators on GaN and silicon carbide", "design": {"channel": "GaN", "host": "Ta", "guest": "Y", "share": 0.2, "nitrogen": 0.3}, "what": "one cell of amorphous Ta₀.₈Y₀.₂O₁.₄N₀.₆", "formula": "Ta28Y7N21O49", "method": "Quenched from the melt with the learned potential PET-MAD, which also gave the vibrations, and relaxed with its cell in r²SCAN (our DFT code). The gap with vibrations is from one snapshot, so its difference from the gap at rest is noisy. A gap is at Γ. It passes over one filled level for every 20 anions, and up to as many empty ones that are spread over fewer than ten atoms. The optical permittivity is from r²SCAN in VASP.", "check_against_measurements": {"summary": "Barriers for holes were compared with 18 photoemission values from three groups, mostly of simple oxides on GaN. A change of insulator within one group's values was 0.63 eV off, against 1.03 eV for predicting no change, but among the metal oxides alone it was hardly better than predicting no change. Barriers for electrons failed the same check (1.6 eV off, no better than no change), and oxynitrides, the interface's own dipole and the other properties are unchecked.", "properties": {"barrier for holes": {"bar": "missed, with an error in a change of 0.63 eV, where 0.5 was allowed and predicting no change gives 1.03", "least_change_taken_as_resolved": "0.65 eV"}}, "failed": {"barrier for electrons": "an error in a change of 1.63 eV, against a bar of 0.50 and 1.60 for predicting no change"}}, "known_limit": "Against 12 measured cases on GaN and SiC, ten of this method's conduction edges were within about 0.8 eV, as often high as low. MgO's was about 3 eV too low, and that of an oxide of Al and Ti 1.5 eV too high. So a change in the barrier for electrons between insulators was no better than predicting none.", "caveats": ["By our own rule, a cell is partly crystallised if its cations' strongest Bragg peak is over half a perfect crystal's. Glassy ones have 0.15 to 0.4 of it, and some lie between.", "The hybrid's gaps of these glasses can miss those of real films by about 2 eV either way. Silica's is 9.9 eV against a measured 8.9 (Afanas'ev and Stesmans, 2000), and MgO's barriers on GaN are 2.3 eV for holes and 0.1 for electrons, against a measured 1.2 and 2.8 (Supardan and colleagues, 2019)."], "quench_ps": 13.8, "partly_crystallised": false, "density_g_cm3": 7.513, "optical_permittivity_zz": 5.004, "gap_ev": {"r2scan": 2.664, "hse06": 3.44, "dielectric_dependent_pbe0": 3.809, "dielectric_dependent_pbe0_with_vibrations": 3.879}, "cations": {"Ta": {"anions_around": 5.571, "median_bond_angstrom": 1.997}, "Y": {"anions_around": 7.143, "median_bond_angstrom": 2.418}}, "largest_force_left_ev_angstrom": 0.047, "structure_from_learned_potential": {"lattice_angstrom": [[11.449, 0.0, 0.0], [0.0, 11.449, 0.0], [0.0, 0.0, 11.449]], "sites_fractional": [["O", 0.9817, 0.8243, 0.6142], ["O", 0.905, 0.7317, 0.0201], ["O", 0.3524, 0.0312, 0.0393], ["O", 0.2857, 0.5177, 0.3854], ["O", 0.5272, 0.7124, 0.2354], ["O", 0.5947, 0.4383, 0.2909], ["Ta", 0.2205, 0.5807, 0.2488], ["Ta", 0.5737, 0.2832, 0.9564], ["Ta", 0.3732, 0.7584, 0.1308], ["Ta", 0.2894, 0.1265, 0.9257], ["Ta", 0.2973, 0.0811, 0.648], ["Ta", 0.411, 0.8287, 0.8329], ["Ta", 0.8583, 0.2037, 0.0617], ["N", 0.3931, 0.2848, 0.3342], ["O", 0.7559, 0.5976, 0.2357], ["O", 0.2578, 0.1899, 0.7552], ["Ta", 0.2086, 0.8113, 0.4149], ["N", 0.368, 0.9907, 0.8109], ["O", 0.827, 0.7326, 0.7825], ["Ta", 0.0109, 0.9879, 0.2325], ["O", 0.8508, 0.3601, 0.2999], ["O", 0.2213, 0.7408, 0.5621], ["Y", 0.5867, 0.5646, 0.134], ["Ta", 0.0515, 0.4493, 0.0189], ["O", 0.8429, 0.4973, 0.798], ["O", 0.5809, 0.9954, 0.9364], ["N", 0.2845, 0.7473, 0.2775], ["O", 0.6587, 0.9827, 0.1756], ["O", 0.8344, 0.9753, 0.5319], ["O", 0.2169, 0.4374, 0.6436], ["Y", 0.9198, 0.7041, 0.2756], ["Ta", 0.492, 0.4997, 0.7671], ["O", 0.4673, 0.103, 0.6352], ["Ta", 0.9381, 0.3616, 0.7606], ["O", 0.9863, 0.3047, 0.1002], ["O", 0.7274, 0.7618, 0.5809], ["N", 0.1834, 0.4512, 0.1327], ["O", 0.8557, 0.277, 0.8851], ["Ta", 0.525, 0.9991, 0.0912], ["O", 0.4375, 0.9049, 0.2083], ["O", 0.3518, 0.8976, 0.4375], ["N", 0.8631, 0.0672, 0.9577], ["O", 0.6379, 0.1929, 0.3279], ["Ta", 0.0814, 0.7356, 0.0158], ["O", 0.9283, 0.1598, 0.4285], ["O", 0.0723, 0.6542, 0.166], ["N", 0.1248, 0.0879, 0.9205], ["Ta", 0.5644, 0.7297, 0.6304], ["N", 0.8942, 0.8906, 0.2934], ["N", 0.5934, 0.4112, 0.8612], ["Ta", 0.3347, 0.4342, 0.0345], ["N", 0.3437, 0.4912, 0.871], ["O", 0.0582, 0.8244, 0.8616], ["Y", 0.1034, 0.5085, 0.5103], ["N", 0.1234, 0.1412, 0.2719], ["O", 0.7153, 0.9967, 0.7303], ["O", 0.8984, 0.5073, 0.0208], ["N", 0.0846, 0.6174, 0.7025], ["N", 0.8915, 0.1165, 0.2003], ["N", 0.492, 0.3831, 0.0802], ["Ta", 0.9859, 0.2471, 0.3056], ["N", 0.077, 0.3833, 0.8537], ["N", 0.1154, 0.5917, 0.9388], ["O", 0.9463, 0.4266, 0.6089], ["O", 0.6809, 0.4834, 0.4976], ["O", 0.4599, 0.1876, 0.8763], ["Ta", 0.5427, 0.0491, 0.7753], ["Ta", 0.2277, 0.2311, 0.3717], ["Ta", 0.1846, 0.5046, 0.7868], ["Y", 0.0245, 0.048, 0.5563], ["N", 0.0446, 0.9133, 0.0863], ["O", 0.2821, 0.2771, 0.0018], ["Ta", 0.8232, 0.63, 0.918], ["Y", 0.4683, 0.4818, 0.4507], ["N", 0.3644, 0.5865, 0.1322], ["Ta", 0.4865, 0.818, 0.3669], ["O", 0.6625, 0.1807, 0.8185], ["Ta", 0.8269, 0.8768, 0.6587], ["O", 0.608, 0.9075, 0.4085], ["N", 0.533, 0.8724, 0.7165], ["O", 0.931, 0.9875, 0.7574], ["Ta", 0.5303, 0.2771, 0.2453], ["O", 0.1019, 0.9322, 0.3889], ["O", 0.9198, 0.2029, 0.6891], ["Ta", 0.0127, 0.978, 0.9301], ["N", 0.2162, 0.1476, 0.5148], ["O", 0.6334, 0.5889, 0.6988], ["O", 0.4482, 0.6694, 0.7493], ["O", 0.2391, 0.7873, 0.04], ["O", 0.677, 0.6295, 0.9767], ["O", 0.5155, 0.1631, 0.1173], ["Y", 0.7497, 0.0277, 0.3427], ["O", 0.4672, 0.8047, 0.9906], ["O", 0.2625, 0.7702, 0.7985], ["O", 0.7088, 0.2708, 0.0655], ["Ta", 0.1269, 0.7765, 0.6993], ["Ta", 0.82, 0.1207, 0.8018], ["Ta", 0.7628, 0.4832, 0.3553], ["N", 0.4917, 0.6895, 0.4851], ["N", 0.1042, 0.3479, 0.3831], ["O", 0.1041, 0.6625, 0.3783], ["O", 0.1751, 0.9589, 0.6545], ["O", 0.8823, 0.5786, 0.4279], ["O", 0.461, 0.4266, 0.6292], ["Y", 0.8118, 0.5792, 0.6216]]}, "structure_after_r2scan": {"lattice_angstrom": [[11.374, 0.003, -0.225], [0.003, 11.602, -0.468], [-0.225, -0.468, 11.357]], "sites_fractional": [["O", 0.9669, 0.7888, 0.6215], ["O", 0.9035, 0.7225, 0.0539], ["O", 0.3456, 0.9973, 0.9749], ["O", 0.2849, 0.5271, 0.3845], ["O", 0.5307, 0.7313, 0.2415], ["O", 0.5987, 0.4374, 0.2959], ["Ta", 0.2297, 0.5916, 0.2462], ["Ta", 0.5678, 0.2852, 0.9493], ["Ta", 0.3757, 0.768, 0.1387], ["Ta", 0.2782, 0.12, 0.8813], ["Ta", 0.3193, 0.0427, 0.5971], ["Ta", 0.4159, 0.8586, 0.8454], ["Ta", 0.8539, 0.2022, 0.0686], ["N", 0.3989, 0.2972, 0.334], ["O", 0.7536, 0.6029, 0.2566], ["O", 0.2132, 0.1358, 0.7174], ["Ta", 0.2013, 0.8157, 0.4323], ["N", 0.3679, 0.0026, 0.7652], ["O", 0.8279, 0.7113, 0.8189], ["Ta", 0.0085, 0.9895, 0.2339], ["O", 0.8524, 0.361, 0.3067], ["O", 0.2212, 0.7158, 0.5648], ["Y", 0.5829, 0.565, 0.1502], ["Ta", 0.0448, 0.4386, 0.0197], ["O", 0.8367, 0.4874, 0.8129], ["O", 0.559, 0.9834, 0.9171], ["N", 0.3019, 0.7591, 0.2996], ["O", 0.652, 0.9797, 0.1565], ["O", 0.8602, 0.9748, 0.5122], ["O", 0.2114, 0.432, 0.6429], ["Y", 0.922, 0.7084, 0.2659], ["Ta", 0.4949, 0.5146, 0.7796], ["O", 0.4814, 0.0981, 0.6084], ["Ta", 0.9298, 0.3575, 0.7586], ["O", 0.9869, 0.3007, 0.103], ["O", 0.7274, 0.7629, 0.6004], ["N", 0.1847, 0.4519, 0.1286], ["O", 0.8576, 0.2724, 0.8906], ["Ta", 0.5096, 0.993, 0.0831], ["O", 0.4226, 0.9252, 0.2075], ["O", 0.3572, 0.9086, 0.4756], ["N", 0.8605, 0.0634, 0.956], ["O", 0.6379, 0.1914, 0.3189], ["Ta", 0.0753, 0.7351, 0.0177], ["O", 0.9439, 0.1685, 0.44], ["O", 0.0891, 0.6656, 0.1693], ["N", 0.1208, 0.0834, 0.9213], ["Ta", 0.5675, 0.7259, 0.6487], ["N", 0.8882, 0.8936, 0.278], ["N", 0.5876, 0.4063, 0.8591], ["Ta", 0.3309, 0.4307, 0.0288], ["N", 0.3386, 0.4979, 0.8735], ["O", 0.0524, 0.8168, 0.8637], ["Y", 0.1128, 0.5256, 0.5097], ["N", 0.1228, 0.1465, 0.267], ["O", 0.7183, 0.0026, 0.7089], ["O", 0.8969, 0.5017, 0.0484], ["N", 0.0882, 0.6162, 0.7092], ["N", 0.8879, 0.1204, 0.2047], ["N", 0.4867, 0.3799, 0.0813], ["Ta", 0.9863, 0.2513, 0.3174], ["N", 0.0749, 0.374, 0.8493], ["N", 0.0925, 0.5838, 0.9413], ["O", 0.9482, 0.4258, 0.6185], ["O", 0.6919, 0.5002, 0.5081], ["O", 0.4558, 0.186, 0.8576], ["Ta", 0.544, 0.0518, 0.7573], ["Ta", 0.2349, 0.2355, 0.3664], ["Ta", 0.178, 0.4977, 0.7897], ["Y", 0.0491, 0.0887, 0.5777], ["N", 0.0458, 0.9154, 0.0847], ["O", 0.2818, 0.2772, 0.9672], ["Ta", 0.816, 0.6174, 0.9418], ["Y", 0.4699, 0.4812, 0.4506], ["N", 0.3676, 0.5904, 0.1368], ["Ta", 0.4838, 0.8162, 0.3861], ["O", 0.6632, 0.1732, 0.8277], ["Ta", 0.8358, 0.8906, 0.633], ["O", 0.608, 0.9139, 0.414], ["N", 0.5317, 0.8762, 0.7137], ["O", 0.9384, 0.988, 0.7501], ["Ta", 0.5309, 0.2774, 0.2397], ["O", 0.11, 0.9296, 0.3652], ["O", 0.9124, 0.1973, 0.6862], ["Ta", 0.0109, 0.9734, 0.9326], ["N", 0.2357, 0.143, 0.4976], ["O", 0.6376, 0.5916, 0.7185], ["O", 0.4568, 0.6879, 0.7795], ["O", 0.2382, 0.779, 0.0458], ["O", 0.666, 0.6182, 0.9937], ["O", 0.4912, 0.1556, 0.1116], ["Y", 0.7419, 0.024, 0.33], ["O", 0.4701, 0.8116, 0.0075], ["O", 0.2641, 0.8023, 0.7997], ["O", 0.6997, 0.2649, 0.0685], ["Ta", 0.1276, 0.7706, 0.6984], ["Ta", 0.8228, 0.1201, 0.8034], ["Ta", 0.7747, 0.4926, 0.3701], ["N", 0.4983, 0.693, 0.4916], ["N", 0.1129, 0.3488, 0.393], ["O", 0.1039, 0.6786, 0.3773], ["O", 0.1682, 0.9274, 0.593], ["O", 0.9041, 0.5782, 0.443], ["O", 0.4542, 0.45, 0.6331], ["Y", 0.8323, 0.5947, 0.6492]]}, "run_times": ["r²SCAN and HSE06 on the channel's crystal in our DFT code (4 atoms): 11 s on 16 vCPUs (Intel Xeon).", "melt, quench and vibrations of the glass with PET-MAD, 6 runs (105 atoms): 1,091 to 4,644 s each on 4 vCPUs (AMD EPYC, Intel Xeon).", "r²SCAN relaxation of the glass in our DFT code, 6 runs (105 atoms): 288 to 710 s each on 16 vCPUs (Intel Xeon).", "levels of the glass in our DFT code, once with HSE06 and twice with dielectric-dependent PBE0, 6 runs (105 atoms): 411 to 767 s each on 16 vCPUs (Intel Xeon).", "melt and quench of the insulator on the channel with PET-MAD, 10 runs (281 atoms): 722 to 2,167 s each on 16 vCPUs (AMD EPYC, Intel Xeon).", "r²SCAN relaxation of the stack in our DFT code, 10 runs (371 atoms): 371 to 857 s each on 16 vCPUs (Intel Xeon)."]}